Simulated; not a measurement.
{"formula": "AgHg2GaS4", "space_group": "I-42m", "property": "point defect", "of": {"defect": "Nd on Hg's site"}, "method": {"name": "HSE06 supercell at one k-point, with the atoms held where r²SCAN left them after a search in PBEsol, and corrected for its size, with the 4f electrons of Nd held in the core, as many as Nd³⁺ has", "program": "VASP 6.6.1, with our DFT code for the band gap and the permittivities, and pydefect 0.10.1 for the correction", "known_error": "This sort of defect wasn't checked systematically, but donors' levels deeper than 0.1 eV were 0.3 eV from measured ones on average, and anion vacancies' 0.5 eV; any level at which the 4f shell of Nd gains or loses an electron is missing, and so is any charge that needs one."}, "notes": ["Charges from +1 to −1 were calculated, in a supercell of 48 atoms whose images lie 10.8 Å apart. There, at one mean-value k-point, away from Γ, VASP relaxed nine defect structures with PBEsol, and then, with r²SCAN, the best at each charge that the defect held. A relaxation stops, often at its first step in the second functional, once it is predicted to gain under 4 meV more in the first or 8 meV in the second, and that gain is counted. One that runs out of steps may have up to 50 meV left. The size correction (after Kumagai and Oba) uses a static permittivity of 13.5 to 19.1 by axis, from our DFT code's perturbation theory with r²SCAN. That functional gives this crystal a direct gap of only 0.53 eV, so the permittivity is a rough one, from a coarse k-mesh that avoids the points of high symmetry.", "Only the nearest neighbours are listed, so longer bonds may be left out.", "A shallow level's depth isn't the hybrid's own, since the model takes its mass and permittivity from the study in r²SCAN.", "The remaining notes are on the crystal's structure and ground state.", "r²SCAN puts Cu's and Ag's filled d levels too high, so such a compound's gap is typically 0.6 to 1.1 eV too narrow, and can close."], "caution": "Some of these results are doubtful; see the notes after them.", "values": {"host_band_gap_eV": 1.19, "stable_charges": [1, 0], "transition_levels": [{"charges": "+1/0", "above_valence_band_eV": 1.19, "below_conduction_band_eV": 0.0, "kind": "shallow donor"}]}, "structure": {"cell": {"a": 5.841, "c": 11.124}, "sites": [["Ag", "2a", 0, 0, 0], ["Hg", "4d", 0, 0.5, 0.25], ["Ga", "2b", 0, 0, 0.5], ["S", "8i", 0.2304, 0.2304, 0.3856]], "relaxed_in": "r²SCAN", "starting_structure": "a calculated one, made by putting other elements into a structure from the Materials Project or the Crystallography Open Database and relaxing it with the learned potential PET-OMat"}, "ground_state": {"method": "r²SCAN", "program": "our DFT code", "energy_above_hull_meV_per_atom": 18, "magnetic_order": "none"}, "notes_on_the_results": {"notes": ["VASP then ran HSE06 on two of the defect's structures and on the perfect cell, with the atoms held. Those are the states that were stable in r²SCAN or might become so, and the hybrid hasn't tested any other charge. The valence-band top is the perfect cell's highest level, moved by r²SCAN's step from its k-point to the true top, and the gap of 1.2 eV is HSE06's by our DFT code. These values leave out spin–orbit coupling, which hardly changes the ground state's gap.", "As the Fermi level rises through the gap, the defect's charge goes from +1 to 0. (+1/0) is shallow: no deeper state of its electron was found, and a hydrogen-like model with a calculated band mass of 0.11 free-electron masses binds it by under 0.01 eV. No negative state was found to be stable in the gap.", "Counting from the valence-band top, the study from r²SCAN's energies, in the same gap, has (+1/0) shallow, under 0.01 eV from the conduction-band bottom by a hydrogen-like model.", "At a charge of +1, it has 4 S at 2.70 Å, where Hg had 4 S at 2.56 Å.", "In HSE06 some of the charge is in a band at a charge of 0, so that state is left out.", "The 4f electrons of Nd are held in the core, so any band edge, level or trapping that they would bring is left out. At a charge of −1 the extra electrons spread widely from each of the search's usual starting structures that settled in PBEsol, whose conduction band lies too low. So three distorted starting structures were relaxed again at a k-point where that band lies 0.64 eV higher. The lowest structure that kept those electrons localised was relaxed in r²SCAN at the usual k-point, and kept them there too.", "These further numbers aren't settled. A state at a charge of 0 isn't counted, since some of the charge is in a band. If it is counted, then by HSE06's own states, at +1 and 0, (+1/0) lies 0.93 eV inside the conduction band. The energy of so spread an electron depends on the cell. At its one k-point, the perfect crystal's lowest empty level lies 1.10 eV above the conduction-band bottom, and the electron gains up to 0.11 eV by exchange with itself."]}, "run_times": {"this_property": ["Our DFT code, HSE06 single point with band energies (8 atoms, 75 k-points, bands at 1 k-point): 32 s on 16 vCPUs (AMD EPYC).", "Our DFT code, r²SCAN single point with band energies (8 atoms, 5×5×5 k-mesh, bands at 4 k-points): 8 s on 4 vCPUs (AMD EPYC).", "Our DFT code, r²SCAN DFPT permittivity and Born charges with their ground state (8 atoms, 75 k-points): 8.0 min on 4 vCPUs (AMD EPYC).", "Our DFT code, r²SCAN DFPT Γ-point phonons with their ground state (8 atoms, 75 k-points): 7.8 min on 16 vCPUs (AMD EPYC).", "pydefect, finite-size charge corrections, 10 runs: 2 s each on 4 vCPUs, summing to 20 s.", "Its runs, timed or not, include those on the perfect crystal, and the semilocal search for the defect's structures."]}}